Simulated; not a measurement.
{"formula": "Zr4Fe2N", "space_group": "Fd-3m", "property": "magnetic moments under pressure", "method": {"name": "r²SCAN, from cells of slightly less and more volume with the shape and atoms relaxed, at 0 K", "program": "dft", "known_error": "In our tests of r²SCAN on three strongly magnetic metals, the net moment's fall with pressure was within 12% of the measured one in two of them, but three times too small in YFe₂, and in 29 crystals whose d ln m/d ln V was 1 or more, another meta-GGA found no magnetic order in half, and typically differed by a factor of two in the rest."}, "notes": ["The remaining notes are on the crystal's structure and ground state.", "r²SCAN can give a metal moments that are too large, or that the real one lacks, and can choose the wrong order."], "caution": "The crystal's structure or ground state is in some doubt; see the notes after the results.", "structure": {"origin_choice": 2, "cell": {"a": 12.255}, "sites": [["Zr", "16c", 0, 0, 0], ["Zr", "48f", 0.441, 0.125, 0.125], ["Fe", "32e", 0.2064, 0.2064, 0.2064], ["N", "16d", 0.5, 0.5, 0.5]], "relaxed_in": "r²SCAN", "starting_structure": "a calculated one from the Materials Project"}, "values": {"log_moment_slope_with_log_volume": 1.53, "hydrostatic_bulk_modulus_GPa": 135}, "ground_state": {"method": "r²SCAN", "program": "dft", "energy_above_hull_meV_per_atom": 55, "magnetic_order": "antiferromagnetic"}, "notes_on_the_results": {"notes": ["With 2% less and more volume (steps of 0.02 in ln V), and the shape and atoms relaxed, in the same magnetic order, the pressure changes by +2.80 and −2.59 GPa, which is a bulk modulus of 135 GPa.", "The integral of the spin density's size, which is 0.97 μB per atom, changes by −3.14% when squeezed and by +2.97% when stretched, so d ln m/d ln V is 1.53.", "The remaining notes are on the crystal's structure and ground state.", "In its magnetic order, a distortion strains the crystal by up to 0.3% and shifts atoms by up to 0.03 Å, which is averaged out in the structure that is given."]}, "run_times": {"this_property": ["r²SCAN relaxation in a fixed cell, 6 runs (56 atoms, 96 k-points, spin-polarised): from 2.3 min (1 step) to 10 min (6 steps) on 16 vCPUs (AMD EPYC), summing to 41 min."]}}